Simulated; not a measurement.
{"material": "NiSi on AlN(10-10)", "family": "contacts to nitride semiconductors", "design": {"semiconductor": "AlN", "face": "(10-10)", "contact": "NiSi"}, "name": "NiSi on AlN(10-10)", "semiconductor": "AlN", "semiconductor_face": "(10-10)", "contact": "NiSi", "contact_structure": "MnP type", "contact_space_group": "Pnma", "spin": "none, so any magnetic order is left out", "terminating_element": null, "segregated_element": null, "method": "Periodic cells of alternating semiconductor and contact, each with two interfaces and its own orientation of the contact, which takes the strain. The learned potential PET-MAD chose each cell's endings and arrangement. Our DFT code then relaxed all but the semiconductor's middle in r²SCAN (PAW, 480 eV). A barrier joins r²SCAN's Fermi level to the bulk's HSE06 band edges through the electrostatic potential in that middle, with spin–orbit coupling in the valence edge. It and the interface energy are means of the cell's two interfaces. The interface energy is against the bulk semiconductor and the strained contact, whose strain energy is the learned potential's, at the chemical potentials given, which are in the middle of any range that is left free, and against the pure element for any added atoms. That with no reservoir has each cell at the potentials that favour it least, of those that the two crystals allow. A relaxation has settled once its forces are under 0.12 eV/Å and the next step promises under 0.03 eV, or once they are under 0.35 eV/Å and two steps have gained under 0.03 eV.", "check_against_measurements": {"summary": "This method failed its comparison with measurements on such contacts. Against published electron barriers of 13 contacts on GaN and AlN, it was 1.16 eV off (root mean square), though studies of n-type and p-type layers differ by more than that among themselves. Within one study, the difference between two contacts was 1.00 eV off, which is worse than the 0.42 eV of predicting none. AlGaN₂, BN, most compounds and interface energies are unchecked. That comparison came before the search was made to favour stoichiometric faces, and a rerun of most of its cases was still worse than predicting none. The calculated gaps of GaN and AlN are 3.15 and 5.61 eV, against a measured 3.43 (Liu et al., MRS Proceedings) and 6.02 (Physical Review B 82, 075208, 2010). So these values are this method's, and aren't known to be a real contact's.", "properties": {}}, "notes": ["with one cell, the barrier is that of the arrangement found, and another search could give a different one", "every interface is clean and at 0 K; the search lets the outer 3 to 4 Å of each crystal mix, which for a reactive metal can take up most or all of the contact, as that may be only 11 Å thick", "the search is short and can miss the lowest arrangement, and the barriers have no image lowering or band bending", "the k-mesh is shifted to leave out the zone's centre, so states at a band's very edge aren't sampled; a negative barrier means that the Fermi level lies in the band, and its size is rough", "VASP supplied the band edges' small steps from the k-mesh to the true extrema, and the spin–orbit shift", "in choosing the cells, any more or less N than a stoichiometric face has was priced at whichever end of the semiconductor's range of chemical potentials favours it least"], "electron_barrier_eV": 2.48, "hole_barrier_eV": 3.13, "hse06_band_gap_eV": 5.61, "interface_energy_J_per_m2": 1.69, "interface_energy_with_no_reservoir_J_per_m2": 1.69, "values_are": "means over the cells", "cells_without_a_result": 0, "barrier_standard_error_eV": 0.27, "barrier_standard_error_is": "from the 0.27 eV by which such a contact's cells usually scatter", "chemical_potentials_against_the_elements_eV": {"Al": -1.63, "N": -1.63, "Ni": -0.48, "Si": -0.48}, "cells": [{"contact_face": "(011)", "contact_strains_percent": [-2.6, -4.4], "area_angstrom2": 30.9, "formula": "Al36N36Ni20Si20", "electron_barrier_eV": 2.48, "hole_barrier_eV": 3.13, "interface_energy_J_per_m2": 1.69, "k_mesh": [6, 4, 1], "largest_force_eV_per_angstrom": 0.108, "relaxation_settled": true, "thickest_mixed_layer_angstrom": 0.0, "contact_atoms": 40, "contact_atoms_over_3.6_angstrom_from_the_semiconductors": 24, "structure_from_the_learned_potential": {"lattice_angstrom": [[0.0, 4.974, 0.0], [-6.212, 0.0, 0.0], [-2.25, -0.002, 39.691]], "species": ["Si", "Si", "Si", "Si", "Ni", "Ni", "Ni", "Ni", "Si", "Si", "Al", "Al", "N", "N", "N", "N", "Al", "Al", "Al", "N", "Al", "N", "N", "N", "Al", "Al", "Al", "N", "Al", "N", "Al", "N", "Al", "N", "Al", "N", "Al", "N", "Al", "N", "Al", "N", "Al", "N", "Al", "N", "Al", "N", "Al", "N", "Al", "N", "Al", "N", "Al", "N", "Al", "N", "Al", "N", "Al", "N", "Al", "N", "Al", "N", "Al", "Al", "N", "N", "N", "Al", "N", "Al", "Al", "Al", "N", "N", "N", "N", "Al", "Al", "Si", "Si", "Ni", "Ni", "Ni", "Ni", "Si", "Si", "Si", "Si", "Ni", "Ni", "Ni", "Ni", "Si", "Si", "Si", "Si", "Ni", "Ni", "Ni", "Ni", "Si", "Si", "Si", "Si", "Ni", "Ni", "Ni", "Ni"], "cartesian_positions_angstrom": [[-4.611, 2.404, -15.828], [-1.503, 1.754, -15.811], [-3.142, 0.112, -14.906], [-0.01, 4.462, -14.864], [-1.843, 3.366, -14.237], [-4.392, 3.496, -13.962], [-4.932, 1.015, -13.717], [-1.346, 0.885, -13.566], [-0.08, 2.638, -12.931], [-3.067, 2.179, -12.78], [-0.017, 0.093, -11.332], [-3.073, 4.972, -11.286], [-0.022, 3.144, -11.221], [-3.101, 3.059, -11.191], [-4.658, 0.592, -10.368], [-1.544, 0.592, -10.307], [-4.674, 2.493, -10.303], [-1.548, 2.487, -10.267], [-4.662, 4.981, -8.527], [-4.666, 3.082, -8.539], [-1.548, 4.978, -8.498], [-1.55, 3.083, -8.512], [-3.112, 0.597, -7.636], [-6.206, 0.599, -7.63], [-3.111, 2.493, -7.614], [-6.21, 2.494, -7.606], [0.002, 0.014, -5.819], [0.001, 3.089, -5.834], [-3.108, 0.014, -5.822], [-3.108, 3.088, -5.839], [-1.553, 2.501, -4.931], [-1.553, 0.602, -4.931], [-4.659, 2.501, -4.931], [-4.659, 0.602, -4.931], [-4.659, 0.014, -3.138], [-4.659, 3.089, -3.138], [-1.553, 0.014, -3.138], [-1.553, 3.089, -3.138], [0.0, 2.501, -2.242], [0.0, 0.602, -2.242], [-3.106, 2.501, -2.242], [-3.106, 0.602, -2.242], [-3.106, 0.014, -0.448], [-3.106, 3.089, -0.448], [0.0, 0.014, -0.448], [0.0, 3.089, -0.448], [-4.659, 2.501, 0.448], [-4.659, 0.602, 0.448], [-1.553, 2.501, 0.448], [-1.553, 0.602, 0.448], [-1.553, 0.014, 2.242], [-1.553, 3.089, 2.242], [-4.659, 0.014, 2.242], [-4.659, 3.089, 2.242], [-3.106, 2.501, 3.138], [-3.106, 0.602, 3.138], [0.0, 2.501, 3.138], [0.0, 0.602, 3.138], [0.0, 0.014, 4.931], [0.0, 3.089, 4.931], [-3.106, 0.014, 4.931], [-3.106, 3.089, 4.931], [-1.551, 2.501, 5.822], [-1.552, 0.602, 5.838], [-4.661, 2.502, 5.819], [-4.66, 0.604, 5.834], [-4.661, 4.982, 7.606], [-1.548, 4.982, 7.614], [-4.664, 3.088, 7.63], [-1.547, 3.085, 7.636], [-3.11, 0.599, 8.512], [-3.109, 2.494, 8.499], [-6.206, 0.597, 8.538], [-6.208, 2.497, 8.526], [-3.112, 4.977, 10.268], [-6.198, 4.982, 10.304], [-3.112, 3.081, 10.31], [0.001, 3.081, 10.365], [-1.561, 0.578, 11.192], [-4.64, 0.66, 11.223], [-1.58, 2.49, 11.288], [-4.642, 2.582, 11.332], [-1.606, 4.67, 12.781], [-4.592, 0.151, 12.931], [-3.333, 3.372, 13.568], [-5.961, 3.496, 13.695], [-0.281, 1.006, 13.969], [-2.833, 0.873, 14.246], [-4.667, 1.98, 14.865], [-1.531, 2.593, 14.907], [-3.163, 4.232, 15.816], [-0.053, 4.88, 15.83], [-5.014, 3.315, 16.76], [-1.881, 0.96, 16.672], [-4.437, 0.846, 16.969], [-1.355, 3.436, 17.078], [-0.094, 1.755, 17.926], [-3.206, 2.495, 17.935], [-4.969, 4.307, 18.795], [-1.863, 0.039, 18.775], [-0.628, 3.337, 19.648], [-3.731, 0.986, 19.657], [-6.281, 0.85, 20.044], [-3.179, 3.472, 20.041], [-1.94, 1.818, 20.902], [-5.049, 2.526, 20.919], [-0.606, 4.247, 21.768], [-3.706, 0.012, 21.761], [-2.474, 3.336, 22.718], [-5.559, 0.952, 22.618], [-1.9, 0.831, 22.944], [-5.031, 3.45, 23.022]]}, "structure_relaxed_in_r2scan": {"lattice_angstrom": [[0.0, 4.974, 0.0], [-6.212, 0.0, 0.0], [-2.028, 0.03, 39.695]], "species": ["Si", "Si", "Si", "Si", "Ni", "Ni", "Ni", "Ni", "Si", "Si", "Al", "Al", "N", "N", "N", "N", "Al", "Al", "Al", "N", "Al", "N", "N", "N", "Al", "Al", "Al", "N", "Al", "N", "Al", "N", "Al", "N", "Al", "N", "Al", "N", "Al", "N", "Al", "N", "Al", "N", "Al", "N", "Al", "N", "Al", "N", "Al", "N", "Al", "N", "Al", "N", "Al", "N", "Al", "N", "Al", "N", "Al", "N", "Al", "N", "Al", "Al", "N", "N", "N", "Al", "N", "Al", "Al", "Al", "N", "N", "N", "N", "Al", "Al", "Si", "Si", "Ni", "Ni", "Ni", "Ni", "Si", "Si", "Si", "Si", "Ni", "Ni", "Ni", "Ni", "Si", "Si", "Si", "Si", "Ni", "Ni", "Ni", "Ni", "Si", "Si", "Si", "Si", "Ni", "Ni", "Ni", "Ni"], "cartesian_positions_angstrom": [[-4.704, 2.332, -15.854], [-1.575, 1.694, -15.821], [-3.186, 0.073, -14.862], [0.012, 4.485, -14.828], [-1.828, 3.339, -14.251], [-4.409, 3.417, -13.996], [-4.901, 0.94, -13.539], [-1.361, 0.864, -13.546], [-0.064, 2.628, -12.942], [-3.056, 2.211, -12.755], [0.0, 0.106, -11.343], [-3.075, 5.013, -11.318], [-0.018, 3.152, -11.224], [-3.088, 3.1, -11.164], [-4.652, 0.616, -10.342], [-1.533, 0.614, -10.302], [-4.666, 2.511, -10.322], [-1.54, 2.502, -10.282], [-4.658, 4.995, -8.546], [-4.663, 3.095, -8.53], [-1.542, 4.992, -8.524], [-1.543, 3.095, -8.505], [-3.105, 0.604, -7.63], [-6.202, 0.607, -7.62], [-3.107, 2.503, -7.628], [-6.205, 2.502, -7.616], [0.002, 0.015, -5.832], [0.002, 3.091, -5.824], [-3.107, 0.016, -5.837], [-3.107, 3.089, -5.831], [-1.553, 2.501, -4.931], [-1.553, 0.602, -4.931], [-4.659, 2.501, -4.931], [-4.659, 0.602, -4.931], [-4.659, 0.014, -3.138], [-4.659, 3.089, -3.138], [-1.553, 0.014, -3.138], [-1.553, 3.089, -3.138], [0.0, 2.501, -2.242], [0.0, 0.602, -2.242], [-3.106, 2.501, -2.242], [-3.106, 0.602, -2.242], [-3.106, 0.014, -0.448], [-3.106, 3.089, -0.448], [0.0, 0.014, -0.448], [0.0, 3.089, -0.448], [-4.659, 2.501, 0.448], [-4.659, 0.602, 0.448], [-1.553, 2.501, 0.448], [-1.553, 0.602, 0.448], [-1.553, 0.014, 2.242], [-1.553, 3.089, 2.242], [-4.659, 0.014, 2.242], [-4.659, 3.089, 2.242], [-3.106, 2.501, 3.138], [-3.106, 0.602, 3.138], [0.0, 2.501, 3.138], [0.0, 0.602, 3.138], [0.0, 0.014, 4.931], [0.0, 3.089, 4.931], [-3.106, 0.014, 4.931], [-3.106, 3.089, 4.931], [-1.553, 2.503, 5.837], [-1.553, 0.603, 5.831], [-4.662, 2.502, 5.832], [-4.661, 0.604, 5.824], [-4.673, 4.99, 7.616], [-1.56, 4.991, 7.629], [-4.676, 3.094, 7.62], [-1.562, 3.092, 7.63], [-3.124, 0.61, 8.505], [-3.125, 2.507, 8.526], [-6.216, 0.61, 8.529], [-6.221, 2.51, 8.546], [-3.135, 4.992, 10.284], [-6.221, 5.0, 10.321], [-3.14, 3.103, 10.304], [-0.02, 3.106, 10.342], [-1.588, 0.615, 11.164], [-4.661, 0.671, 11.223], [-1.596, 2.528, 11.32], [-4.674, 2.598, 11.346], [-1.634, 4.696, 12.756], [-4.628, 0.154, 12.943], [-3.342, 3.366, 13.553], [-6.011, 3.448, 13.559], [-0.294, 0.961, 13.977], [-2.864, 0.868, 14.239], [-4.708, 1.999, 14.826], [-1.528, 2.579, 14.872], [-3.168, 4.212, 15.817], [-0.048, 4.865, 15.855], [-5.002, 3.303, 16.772], [-1.891, 0.934, 16.684], [-4.436, 0.84, 16.948], [-1.355, 3.406, 17.06], [-0.087, 1.735, 17.903], [-3.204, 2.474, 17.921], [-4.918, 4.285, 18.807], [-1.814, 0.001, 18.786], [-0.57, 3.316, 19.66], [-3.671, 0.95, 19.664], [-6.225, 0.829, 20.041], [-3.133, 3.438, 20.024], [-1.885, 1.804, 20.879], [-4.982, 2.489, 20.917], [-0.485, 4.218, 21.8], [-3.58, -0.02, 21.769], [-2.349, 3.331, 22.767], [-5.421, 0.917, 22.636], [-1.778, 0.818, 22.903], [-4.894, 3.422, 23.025]]}}], "run_times": ["structure search with the learned potential PET-MAD (112 atoms): 424 s on 16 vCPUs (Intel Xeon).", "r²SCAN relaxation in our DFT code (112 atoms): 96 s on 16 vCPUs (AMD EPYC).", "r²SCAN single point in our DFT code (112 atoms): 348 s on 16 vCPUs (AMD EPYC)."]}